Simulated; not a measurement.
{"formula": "Ce3Pm4YN8", "space_group": "R-3m", "property": "Bader charges", "method": {"name": "r²SCAN, with Bader's analysis of the density", "program": "our DFT code", "known_error": "In our tests on ten compounds of lanthanides with 4f in the core, our DFT code's charge on the lanthanide was 0.03 to 0.08 e higher than VASP's, and no other element's differed by more."}, "notes": ["A Bader charge is not an oxidation state: in a salt it's usually smaller, and in an alloy it also counts how the atoms share the space.", "Our own script averages the atoms' charges, and gives any maximum of the density on a bond between two like atoms of a non-metal or metalloid to those atoms.", "Electrons between the atoms, as in an electride, count as an atom's unless the density has a maximum there.", "The remaining notes are on the crystal's structure and ground state.", "Pm is calculated as trivalent, with its 4f electrons held in the core, so their moment and levels are left out. Its PAW file is pslibrary's, regenerated with an added f projector that was set by agreement with VASP.", "r²SCAN leaves the 4f electron of trivalent Ce at the Fermi level, which can make an insulator a metal. A partly filled 4f shell has several states in r²SCAN, and a calculation can end in one that is up to 0.1 eV per atom above the lowest.", "r²SCAN can give a metal moments that are too large, or that the real one lacks, and can choose the wrong order."], "caution": "The crystal's structure or ground state is in some doubt; see the notes after the results.", "structure": {"cell": {"a": 7.154, "c": 17.543}, "sites": [["Ce", "9d", 0.5, 0, 0.5], ["Pm", "3a", 0, 0, 0], ["Pm", "9e", 0.5, 0, 0], ["Y", "3b", 0, 0, 0.5], ["N", "6c", 0, 0, 0.2477], ["N", "18h", 0.167, 0.833, 0.0865]], "relaxed_in": "r²SCAN", "starting_structure": "a calculated one from the Alexandria database"}, "values": {"mean_charges_e": {"Ce": 1.84, "Pm": 1.78, "Y": 1.94, "N": -1.82}, "mean_basin_volumes_Å3": {"Ce": 17.6, "Pm": 17.1, "Y": 13.7, "N": 15.5}}, "ground_state": {"method": "r²SCAN", "program": "our DFT code", "energy_above_hull_meV_per_atom": 6, "magnetic_order_without_the_4f_moments_of_Pm": "antiferromagnetic", "kind_of_order_is_decided_in_this_method": false}, "notes_on_the_results": {"notes": ["The remaining notes are on the crystal's structure and ground state.", "The magnetic order is undecided, since the lowest states are too close to rank with confidence."]}, "run_times": {"this_property": ["Our DFT code, r²SCAN single point with Bader charges (32 atoms, 512 k-points, spin-polarised): 63 s on 16 vCPUs (AMD EPYC)."]}}